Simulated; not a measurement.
{"reaction": "[SiO(OH)₃]⁻ + C₃H₄O₄ ⇌ [Si(C₃H₂O₄)(OH)₃]⁻ + H₂O", "what": "Exchange of hydroxide, oxide or water for C₃H₄O₄, to give Si(IV) with 1 × malonate, at a net charge of −1", "ligand": {"name": "malonate", "as_a_neutral_molecule": "C₃H₄O₄", "SMILES_without_its_movable_protons,_and_with_its_donors_numbered": "[O-:1]C(=[O:2])CC([O-:3])=[O:4]"}, "about": "An equilibrium in water at 25 °C and infinite dilution, of the sort that decides what wet etches, cleans and polishes dissolve and keep in solution. A complex here has one central atom, and is given in its lowest form found, with whatever number of bound waters that has. Ions and ligands are crossed to fill series, so many of these species would really precipitate, polymerise or react further, or form too slowly to be seen, and none of that is considered.", "series": ["Exchange of hydroxide, oxide or water for C₃H₄O₄, to give M(IV) with 1 × malonate, at a net charge of −1", "Exchange of hydroxide, oxide or water for L, with a charge of 0, to give Si(IV) with 1 × L, at a net charge of −1", "Exchange of hydroxide, oxide or water for C₃H₄O₄, to give Si(IV) with n × malonate, at a net charge of −1", "Exchange of hydroxide, oxide or water for C₃H₄O₄, to give Si(IV) with 1 × malonate, at a net charge of q"], "method": {"solvent": "There are two models of the water, both inside a continuum. The fuller one gives each solute 12 explicit outer waters, beyond any that are bound to its centre. The other has no outer waters. The continuum has no hydrogen bonds, and hydrates small or highly charged ions too weakly, so without outer waters a reaction that neutralises charge is often too favourable by many powers of ten.", "structures": "The learned potential OrbMol-v2, with a cheap continuum and corrections from DFT, searched the number of bound waters, the donors, the protons' places, the shape and the conformation. The lowest forms were then relaxed in B3LYP-D4 by PySCF, in C-PCM water with SMD's radii, with def2-SVP on H to F, def2-TZVP on heavier atoms (less the main groups' f functions), and diffuse functions on N, chalcogens and halogens. They were ranked by their free energy in ωB97M-V, the main method, less 8 kJ/mol for each bound water, which is our estimate of its gain from outer waters. The lowest was given outer waters, as were any close second and any likely form with one or two more bound waters, which may last only among outer ones. The lowest of those was then taken, by that method and the potential's vibrations, or by DFT's own where those were in doubt. It's used in every method. The model with no outer waters uses the form from which that cluster was begun, which needn't be its own lowest. Except under its clusters, a species is described below as it is with no outer waters.", "outer_waters": "The learned potential searched about 250 arrangements of the outer waters on that form, and B3LYP-D4 relaxed the whole of the likeliest cluster in which the solute keeps its protons and ligands. Its vibrations are from one-sided differences of DFT's forces, less the potential's estimate of their anharmonic error. A solute X has the chemical potential of X(H₂O)₁₂, less that of (H₂O)₁₂ at a twelfth of the liquid's concentration. One minimum so stands for the liquid's many arrangements. Bound waters may come off as it relaxes, which leaves more than 12 outer ones, and those further ones are subtracted at water's own chemical potential. The solute's conformation isn't searched again among the waters, so it may keep an inner hydrogen bond that they would really open. A free ligand, or an ion with only water's ligands, usually has the mean of two or three independent searches. Any CCSD(T) value with outer waters is ωB97M-V's, plus what CCSD(T) changes in the reaction without them, in which each proton is for this counted as H₃O⁺ less H₂O. There is none if a species has another form among the waters.", "free_energies": "All methods share the terms for nuclear motion: a rigid rotor with B3LYP-D4's unscaled harmonic vibrations, from differences of its forces, with Grimme's free-rotor entropy for modes under about 100 cm⁻¹. Small imaginary wavenumbers, which waters' nearly free turns often give, count as real. The terms include the spin's multiplicity and the symmetry number, which for a complex and its clusters is that of its donors on the nearest ideal polyhedron, halved if it's chiral and its ligand isn't. A linear complex has the whole molecule's, if that is larger. Other forms, conformers and orbital degeneracy aren't counted. Solutes are at 1 mol/L, and water is the pure liquid.", "open_forms": "Where one of the free ligand's lowest forms was closed by a hydrogen bond from an acidic OH, its open conformers were searched too, and the lowest was also given outer waters, unless it lay far higher.", "energies": "Final energies are single points by PySCF, in the def2-TZVPD basis with density fitting, in SMD's continuum of water at 25 °C, with SMD18's radii for Br and I and at least 2 Å for each metal. Elements past Kr have def2's scalar-relativistic core potentials, and there is no other relativity, no spin–orbit coupling and no counterpoise correction. The second continuum is C-PCM, with 1.2 times the van der Waals radii (1.32 Å for H, and at least 2.4 Å for metals) and no surface tensions. The values in a vacuum are on the same structures. There most ions with two or more negative charges don't bind their last electrons, which only the basis holds in. CCSD(T) is a composite estimate of its basis limit in a vacuum, with ωB97M-V's solvation energy added: Hartree–Fock in quadruple zeta, MP2's correlation extrapolated from triple and quadruple zeta (both by PySCF), and Psi4's DLPNO-CCSD(T) less its local MP2 in triple zeta, with its normal cut-offs, but for a tight one on pairs and looser ones on triples. The bases are jun-cc-pV(n+d)Z for H, B to F and Al to Cl, cc-pwCVnZ for the d block, and aug-cc-pwCVnZ less its highest diffuse shell for the heavier p block, with core potentials from Cu on. The d block's outer cores and the heavier p block's d shells are correlated, and other cores are frozen. On 14 small reactions of ours, the local approximation was 0.014 eV (0.6% of their mean size) from canonical CCSD(T) on average, and at most 0.04 eV (3%), and bound every complex a little too weakly.", "water": "With outer waters, a water molecule's chemical potential is the step from (H₂O)₁₂ to (H₂O)₁₃, by the means of about 16 searches of each. Without them, it's that of one molecule in the continuum, at 55.34 mol/L.", "properties": "Charges, spins and Wiberg's bond orders are of ωB97M-V's orbitals in SMD, in intrinsic atomic orbitals that are built on the free atoms' Hartree–Fock orbitals. The frontier levels are that calculation's too, where the lowest empty one is often a diffuse state, and the dipole is about the centre of mass.", "tests": "Of 464 species that were searched again with twice the starts, 13 came out over 14 kJ/mol lower with outer waters, which is 2.5 powers of ten in a constant, and 13 as much higher. The largest fall was 25 kJ/mol. Of 925 searches of outer waters on ions that had several, 1 ended over 25 kJ/mol above their middle one, or the lower of two. Such a stray is left out, but wouldn't be noticed in a complex with a ligand, which nearly always has only one. In 189 reactions with no outer waters, ωB97M-V/def2-QZVPPD was 2.9 kJ/mol from the main method on average (4.2% of their free energies' mean size). In 189 reactions with no outer waters, ωB97M-V by Psi4 was 0.9 kJ/mol from the main method on average (1.3% of their free energies' mean size).", "runs": "The runs below include those on rival forms, whose warnings needn't apply to the forms that are used."}, "results": [{"model": "with 12 outer waters", "equation": "[SiO(OH)₃]⁻ + C₃H₄O₄ ⇌ [Si(C₃H₂O₄)(OH)₃]⁻ + H₂O", "known_error": "We found too few measured constants of this sort to check it. As a rough guide, this is the check of our binding constants. Against 553 binding constants that were measured, or follow from measured constants, ωB97M-V's values with 12 outer waters were 2.5 powers of ten off on average (50% of their mean size), with a mean error of +1.8.", "scatter": "Independent searches of one solute's outer waters scatter by about 6 kJ/mol, which here is a standard deviation of about 1.4 in the value.", "log₁₀ K of exchange": {"ωB97M-V": 2.6, "PBE0-D3(BJ)": 0.9, "r²SCAN-D4": 0.8, "CCSD(T)": 2.5}, "agreement": "The 4 methods agree in sign, and span 1.8, or 69% of ωB97M-V's value. They share the structures and the model of the water, whose errors aren't in that spread."}, {"model": "with no outer waters", "equation": "[SiO(OH)₃]⁻ + C₃H₄O₄ ⇌ [Si(C₃H₂O₄)(OH)₃]⁻ + H₂O", "known_error": "We found too few measured constants of this sort to check it. As a rough guide, this is the check of our binding constants. Against 553 binding constants that were measured, or follow from measured constants, ωB97M-V's values with no outer waters were 9.3 powers of ten off on average (185% of their mean size), with a mean error of +9.3.", "log₁₀ K of exchange": {"ωB97M-V": 6.1, "PBE0-D3(BJ)": 6.4, "r²SCAN-D4": 6.5, "LC-ωPBE-D3(BJ)": 6.7, "CCSD(T)": 5.9}, "agreement": "The 5 methods agree in sign, and span 0.8, or 13% of ωB97M-V's value. They share the structures and the model of the water, whose errors aren't in that spread.", "in_another_continuum": {"ωB97M-V in C-PCM": 8.9}}], "free_energy's_parts_kJ_per_mol": {"ωB97M-V energy in a vacuum": -161.3, "ωB97M-V SMD solvation": 99.0, "B3LYP-D4 nuclear motion, with spin and symmetry": 27.4, "total with no outer waters": -34.9, "ωB97M-V change to the model with outer waters": 19.9, "total with 12 outer waters": -15.0}, "species": [{"species": "[SiO(OH)₃]⁻", "spin": "singlet", "coordination_number": 4, "shape": "tetrahedral", "bonds_to_the_centre": [{"donor": "O", "B3LYP-D4_lengths_Å": [1.571], "ωB97M-V_bond_orders": [1.11]}, {"donor": "OH", "B3LYP-D4_lengths_Å": [1.67, 1.67, 1.68], "ωB97M-V_bond_orders": [0.67, 0.67, 0.66]}], "ωB97M-V_charges_e": {"Si": 1.86, "OH, on average": -0.54, "O": -1.24}, "most_positive_proton": {"on": "O", "ωB97M-V_charge_e": 0.41, "B3LYP-D4_bond_length_Å": 0.968}, "ωB97M-V_levels_eV": {"highest filled": -9.656, "lowest empty": 0.748}, "ωB97M-V_dipole_D": 3.57, "ωB97M-V_SMD_solvation_energy_kJ_per_mol": -329.1, "CCSD_T1_diagnostic": 0.0133, "B3LYP-D4_zero_point_energy_kJ_per_mol": 117.5, "symmetry_number": 3, "searched": {"relaxations by the learned potential": 264, "constitutions ranked by DFT": 7, "forms that DFT began to relax": 6}, "other_forms": [{"form": "[Si(OH)₅]⁻", "spin": "singlet", "shape": "trigonal bipyramidal", "donors": {"OH": 5}, "free_energy_above_it_with_no_outer_waters_kJ_per_mol": {"ωB97M-V": 16.2, "PBE0-D3(BJ)": 18.6, "r²SCAN-D4": 14.7, "LC-ωPBE-D3(BJ)": 17.8}}], "forms_compared_with_outer_waters": {"about": "Each is from its own search, and as DFT left it. Their free energies are by ωB97M-V and the learned potential's vibrations, and are unsure by about 10 kJ/mol. ", "forms": [{"form": "[SiO(OH)₃]⁻", "spin": "singlet", "shape": "tetrahedral", "donors": {"OH": 3, "O": 1}, "free_energy_kJ_per_mol": 0}, {"form": "[Si(OH)₅]⁻", "spin": "singlet", "shape": "trigonal bipyramidal", "donors": {"OH": 5}, "free_energy_kJ_per_mol": 39}]}, "its_clusters_with_outer_waters": [{"hydrogen_bonds_given_to_the_outer_waters": 3, "hydrogen_bonds_taken_from_them": 6, "ωB97M-V_charge_on_them_e": -0.25, "B3LYP-D4_bonds_to_the_centre_Å": {"O": [1.594], "OH": [1.651, 1.658, 1.659]}, "ωB97M-V_chemical_potential_less_that_with_no_outer_waters_kJ_per_mol": -25.1}, {"hydrogen_bonds_given_to_the_outer_waters": 3, "hydrogen_bonds_taken_from_them": 6, "ωB97M-V_charge_on_them_e": -0.25, "B3LYP-D4_bonds_to_the_centre_Å": {"O": [1.597], "OH": [1.651, 1.655, 1.659]}, "ωB97M-V_chemical_potential_less_that_with_no_outer_waters_kJ_per_mol": -25.3}]}, {"species": "C₃H₄O₄", "spin": "singlet", "the_ligands'_movable_protons_are_on": {"carboxyl O": 2}, "most_positive_proton": {"on": "O", "ωB97M-V_charge_e": 0.434, "B3LYP-D4_bond_length_Å": 0.977}, "ωB97M-V_most_negative_donor's_charge_e": -0.59, "ωB97M-V_levels_eV": {"highest filled": -10.992, "lowest empty": 0.852}, "ωB97M-V_dipole_D": 4.01, "ωB97M-V_SMD_solvation_energy_kJ_per_mol": -56.5, "CCSD_T1_diagnostic": 0.0157, "B3LYP-D4_zero_point_energy_kJ_per_mol": 200.4, "symmetry_number": 1, "searched": {"relaxations by the learned potential": 352, "constitutions ranked by DFT": 2, "forms that DFT began to relax": 8}, "other_forms": [{"form": "C₃H₄O₄", "spin": "singlet", "the_ligands'_movable_protons_are_on": {"carboxyl O": 2}, "conformation": "closed by a hydrogen bond from an acidic OH to another of its oxygens", "free_energy_above_it_with_no_outer_waters_kJ_per_mol": {"ωB97M-V": -3.6, "PBE0-D3(BJ)": -7.9, "r²SCAN-D4": -8.0, "LC-ωPBE-D3(BJ)": -5.3}}], "forms_compared_with_outer_waters": {"about": "Each is from its own search, and as DFT left it. Their free energies are by ωB97M-V and the learned potential's vibrations, and are unsure by about 10 kJ/mol. ", "forms": [{"form": "C₃H₄O₄", "spin": "singlet", "the_ligands'_movable_protons_are_on": {"carboxyl O": 2}, "free_energy_kJ_per_mol": 0}, {"form": "C₃H₄O₄", "spin": "singlet", "the_ligands'_movable_protons_are_on": {"carboxyl O": 2}, "conformation": "closed by a hydrogen bond from an acidic OH to another of its oxygens", "free_energy_kJ_per_mol": 7}]}, "its_clusters_with_outer_waters": [{"hydrogen_bonds_given_to_the_outer_waters": 2, "hydrogen_bonds_taken_from_them": 4, "ωB97M-V_charge_on_them_e": 0.11, "ωB97M-V_chemical_potential_less_that_with_no_outer_waters_kJ_per_mol": 4.6}, {"hydrogen_bonds_given_to_the_outer_waters": 2, "hydrogen_bonds_taken_from_them": 5, "ωB97M-V_charge_on_them_e": 0.05, "ωB97M-V_chemical_potential_less_that_with_no_outer_waters_kJ_per_mol": -3.6}, {"hydrogen_bonds_given_to_the_outer_waters": 2, "hydrogen_bonds_taken_from_them": 3, "ωB97M-V_charge_on_them_e": 0.13, "ωB97M-V_chemical_potential_less_that_with_no_outer_waters_kJ_per_mol": 4.9}]}, {"species": "[Si(C₃H₂O₄)(OH)₃]⁻", "spin": "singlet", "coordination_number": 5, "shape": "trigonal bipyramidal", "opposite_each_other": ["OH and carboxyl O of C₃H₂O₄"], "bonds_to_the_centre": [{"donor": "carboxyl O of C₃H₂O₄", "B3LYP-D4_lengths_Å": [1.731, 1.875], "ωB97M-V_bond_orders": [0.55, 0.43]}, {"donor": "OH", "B3LYP-D4_lengths_Å": [1.668, 1.672, 1.714], "ωB97M-V_bond_orders": [0.72, 0.71, 0.62]}], "ωB97M-V_charges_e": {"Si": 1.88, "C₃H₂O₄": -1.29, "OH, on average": -0.53}, "most_positive_proton": {"on": "O", "ωB97M-V_charge_e": 0.408, "B3LYP-D4_bond_length_Å": 0.968}, "ωB97M-V_levels_eV": {"highest filled": -10.212, "lowest empty": 0.779}, "ωB97M-V_dipole_D": 4.2, "ωB97M-V_SMD_solvation_energy_kJ_per_mol": -255.8, "CCSD_T1_diagnostic": 0.0151, "B3LYP-D4_zero_point_energy_kJ_per_mol": 261.9, "symmetry_number": 1, "searched": {"relaxations by the learned potential": 660, "constitutions ranked by DFT": 42, "forms that DFT began to relax": 11}, "other_forms": [{"form": "[Si(C₃H₂O₄)(OH)₃]⁻", "spin": "singlet", "shape": "tetrahedral", "donors": {"carboxyl O of C₃H₂O₄": 1, "OH": 3}, "free_energy_above_it_with_no_outer_waters_kJ_per_mol": {"ωB97M-V": 4.1, "PBE0-D3(BJ)": 1.6, "r²SCAN-D4": 0.9, "LC-ωPBE-D3(BJ)": 5.9}}], "B3LYP-D4_harmonic_wavenumbers_cm⁻¹": "66 85 98 158 164 263 272 316 358 384 398 418 433 460 471 478 510 589 637 684 725 774 828 855 916 930 961 975 978 1000 1161 1288 1304 1384 1398 1673 1731 3048 3168 3807 3810 3826", "B3LYP-D4_atoms_Å": "Si 0.000 0.000 0.000; O 1.734 0.511 -0.498; C 2.191 1.706 -0.705; O 3.390 1.943 -0.852; C 1.164 2.825 -0.759; C -0.141 2.408 -1.395; O -0.629 1.234 -1.039; O -0.743 3.120 -2.183; H 1.574 3.703 -1.269; H 0.942 3.107 0.286; O -1.617 -0.454 0.341; O 0.392 -1.504 -0.605; O 0.416 0.489 1.544; H 1.310 -1.592 -0.900; H -0.318 0.405 2.170; H -1.702 -1.341 0.716", "forms_compared_with_outer_waters": {"about": "Each is from its own search, and as DFT left it. Their free energies are by ωB97M-V and the learned potential's vibrations, and are unsure by about 10 kJ/mol. ", "forms": [{"form": "[Si(C₃H₂O₄)(OH)₃]⁻", "spin": "singlet", "shape": "trigonal bipyramidal", "donors": {"carboxyl O of C₃H₂O₄": 2, "OH": 3}, "free_energy_kJ_per_mol": 0}, {"form": "[Si(C₃H₂O₄)(OH)₃]⁻", "spin": "singlet", "shape": "tetrahedral", "donors": {"carboxyl O of C₃H₂O₄": 1, "OH": 3}, "free_energy_kJ_per_mol": 24}]}, "its_clusters_with_outer_waters": [{"hydrogen_bonds_given_to_the_outer_waters": 3, "hydrogen_bonds_taken_from_them": 7, "ωB97M-V_charge_on_them_e": -0.21, "B3LYP-D4_bonds_to_the_centre_Å": {"carboxyl O of C₃H₂O₄": [1.732, 1.868], "OH": [1.657, 1.666, 1.722]}, "ωB97M-V_chemical_potential_less_that_with_no_outer_waters_kJ_per_mol": -12.4}], "the_first_cluster's_B3LYP-D4_atoms_Å": "Si 0.000 0.000 0.000; O 1.820 0.304 -0.288; C 2.454 1.425 -0.314; O 3.690 1.483 -0.264; C 1.624 2.690 -0.399; C 0.328 2.518 -1.152; O -0.321 1.387 -0.987; O -0.134 3.400 -1.866; H 2.208 3.515 -0.823; H 1.357 2.966 0.638; O -1.709 -0.183 0.097; O 0.236 -1.490 -0.706; O 0.316 0.226 1.611; H 1.172 -1.794 -0.840; H -0.435 0.134 2.258; H -2.049 -0.915 0.657; O 2.703 -2.591 -0.996; H 2.637 -3.467 -0.585; H 3.361 -2.101 -0.449; O -3.023 0.112 -2.276; H -3.920 -0.248 -2.202; H -2.607 -0.036 -1.387; O -2.969 2.307 3.301; H -3.856 2.321 3.691; H -3.115 2.335 2.322; O -2.602 -2.163 1.846; H -3.464 -2.578 1.698; H -1.916 -2.825 1.555; O -3.237 2.033 0.626; H -2.677 1.235 0.468; H -3.188 2.528 -0.220; O 2.478 -1.203 2.606; H 1.741 -0.651 2.251; H 3.188 -1.144 1.931; O -1.610 -0.101 3.453; H -2.119 -0.807 3.002; H -2.173 0.709 3.430; O 1.502 -3.741 2.624; H 2.215 -4.322 2.320; H 1.892 -2.826 2.612; O -0.606 -3.663 0.853; H -0.337 -2.949 0.233; H 0.146 -3.724 1.491; O -2.963 2.933 -2.066; H -2.002 3.123 -2.084; H -3.019 1.969 -2.250; O -1.112 -1.806 -3.175; H -1.842 -1.170 -3.029; H -0.612 -1.761 -2.333; O 4.403 -1.046 0.551; H 5.359 -1.174 0.651; H 4.277 -0.122 0.219"}], "run_times": ["a search by a learned potential (OrbMol-v2, with a cheap continuum), with single points by B3LYP-D4 in C-PCM water in PySCF, 3 runs (3 to 11 atoms): 18 to 197 s each on 8 vCPUs (AMD EPYC).", "relaxation of the likeliest forms by B3LYP-D4 in C-PCM water, in PySCF, 4 runs (3 to 11 atoms): 17 to 200 s each on 4 vCPUs (AMD EPYC).", "a search by a learned potential (OrbMol-v2, with a cheap continuum), with single points and forces by B3LYP-D4 in C-PCM water in PySCF, 2 runs (11 to 14 atoms): 115 to 156 s each on 8 vCPUs (AMD EPYC).", "vibrations by B3LYP-D4 in C-PCM water, in PySCF, 5 runs (3 to 11 atoms): 5 to 209 s each on 4 vCPUs (AMD EPYC).", "def2-TZVPD single points in PySCF, in four functionals in SMD water, and in ωB97M-V also in C-PCM and a vacuum, 13 runs (3 to 16 atoms): 11 to 423 s each on 4 vCPUs (AMD EPYC, Intel Xeon).", "a search for forms with more bound waters by a learned potential (OrbMol-v2, with a cheap continuum), with single points by B3LYP-D4 in C-PCM water in PySCF, 2 runs (14 to 19 atoms): 29 to 59 s each on 8 vCPUs (AMD EPYC, Intel Xeon).", "a search of outer waters by a learned potential (OrbMol-v2, with a cheap continuum), 12 runs (44 to 52 atoms): 712 to 1,237 s each on 32 vCPUs (AMD EPYC).", "relaxation with outer waters by B3LYP-D4 in C-PCM water, in PySCF, 12 runs (44 to 52 atoms): 398 to 950 s each on 16 vCPUs (AMD EPYC, Intel Xeon).", "def2-TZVPD single points in PySCF, in three functionals in SMD water, 10 runs (44 to 47 atoms): 587 to 1,094 s each on 16 vCPUs (AMD EPYC, Intel Xeon).", "vibrations with outer waters by B3LYP-D4 in C-PCM water, in PySCF, 7 runs (44 to 52 atoms): 1,438 to 3,131 s each on 32 vCPUs (AMD EPYC, Intel Xeon).", "a search by a learned potential (OrbMol-v2, with a cheap continuum), with single points by B3LYP-D4 in C-PCM water in PySCF (22 atoms): 182 s on 16 vCPUs (Intel Xeon).", "relaxation of the likeliest forms by B3LYP-D4 in C-PCM water, in PySCF, 2 runs (19 atoms): 102 to 478 s each on 8 vCPUs (AMD EPYC).", "a search by a learned potential (OrbMol-v2, with a cheap continuum), with single points and forces by B3LYP-D4 in C-PCM water in PySCF, 2 runs (22 atoms): 282 to 401 s each on 16 vCPUs (AMD EPYC, Intel Xeon).", "vibrations by B3LYP-D4 in C-PCM water, in PySCF, 2 runs (16 atoms): 204 to 214 s each on 16 vCPUs (AMD EPYC).", "def2-TZVPD single points in PySCF, in three functionals in SMD water, 2 runs (52 atoms): 686 to 864 s each on 32 vCPUs (Intel Xeon)."]}